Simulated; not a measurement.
{"formula": "LaAu2Si", "space_group": "Cmcm", "property": "plasma frequency and Fermi velocity", "method": {"name": "r²SCAN", "program": "The DFT code and BoltzTraP2 26.3.1", "known_error": "In our tests on 28 metals, its plasma frequencies missed the measured ones by 13% in the median and were mostly too high, most of all in the magnets Fe and FeSn, at 1.7 and 2.6 times the measured."}, "notes": ["BoltzTraP2 interpolated the bands from 505 irreducible k-points. The sums over the Fermi surface are at 300 K, without spin–orbit coupling. The plasma frequency is Drude's, unscreened. All electrons are taken to have one mean free path λ, which isn't calculated. Correlations that make electrons heavier are left out."], "structure": {"cell": {"a": 4.346, "b": 10.834, "c": 7.108}, "sites": [["La", "4c", 0, 0.066, 0.25], ["Au", "8f", 0, 0.3605, 0.052], ["Si", "4c", 0, 0.7792, 0.25]], "relaxed_in": "r²SCAN", "starting_structure": "a calculated one from the Alexandria database"}, "values": {"plasma_frequency_eV": 3.8, "rms_fermi_velocity_1e5_m_per_s": 4.86, "resistivity_times_mean_free_path_1e-16_ohm_m2": 17.5, "lowest_plasma_frequency_eV": 3.33, "highest_plasma_frequency_eV": 4.57, "resistivity_times_mean_free_path_along_best_axis_1e-16_ohm_m2": 12.4, "resistivity_times_mean_free_path_along_worst_axis_1e-16_ohm_m2": 22.5}, "ground_state": {"method": "r²SCAN", "program": "dft", "energy_above_hull_meV_per_atom": 119, "magnetic_order": "none"}, "notes_on_the_results": {"notes": ["The plasma frequency is 4.57 eV along a, 3.38 along c and 3.33 along b, with a root mean square of 3.80. On their own k-mesh, these sums have 0.49 states per eV and atom at the Fermi level.", "The resistivity times λ is 12.4 × 10⁻¹⁶ Ω m² along a, 21.8 along b and 22.5 along c, with a harmonic mean of 17.5."]}, "run_times": {"this_property": ["r²SCAN single point with band energies (8 atoms, 300 k-points, bands at 102 k-points): 21 s on 4 vCPUs (Intel Xeon).", "r²SCAN single point with band energies, 4 runs (8 atoms, 300 k-points): from 7 s (bands at 228 k-points) to 14 s (bands at 320 k-points) on 16 vCPUs, summing to 41 s.", "BoltzTraP2, band interpolation and Boltzmann transport, 3 runs (8 atoms, 5 bands): from 5 s (102 irreducible k-points) to 6 s (505 irreducible k-points) on 4 vCPUs (AMD EPYC), summing to 17 s.", "Together these used 13 vCPU-minutes."]}}